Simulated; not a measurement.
{"formula": "Ca2LaCu2Al7", "space_group": "R-3m", "property": "orbital make-up of the electronic states", "method": {"name": "r²SCAN, with Löwdin's projections of the states", "program": "our DFT code", "known_error": "In our tests on 61 crystals, our DFT code and VASP agreed within 0.05 eV on a centre and 1 point on a share nine times in ten, but another choice of orbitals often changes a share by 10 to 60% of itself, and typically moves a centre by 0.1 eV, or by 0.3 for an early metal's d and 0.7 for a metal's p."}, "notes": ["Our DFT code projects the states on free atoms' orbitals, made orthogonal by Löwdin's method, and our own script averages over energy, so counts and shares are approximate.", "A shell's centre is the mean energy of the middle 80% of its filled states, over all its element's atoms, and its marks are the means around their 10% and 90% points. Its count includes its share of the bonds, so a formally empty shell has one too.", "Energies are from the Fermi level, and states are counted down to −12 eV, or −17 for La 5d and Al 3p. A shell may have gaps between its marks, so its centre is a mean and needn't be a level. Weight in a distant band can pull a mark far out, and the centre too.", "Densities of states are of both spins, and are converged to about 5%, except beside narrow peaks and in dips. Those at the Fermi level are averaged over about 0.1 eV, so beside a steep edge they take in its tail.", "The rest of the states lies in shells that aren't named, such as most elements' outer s, or in no orbital, as between the atoms. Most metals' empty p shells aren't projected on, so their neighbours' counts and shares take in part of that weight.", "The empty d shell of Ca is projected on for the shares, and not for the counts.", "The d shells of Ca and La are wide enough to take in part of the neighbours' states, so their weight in the filled states and at the Fermi level can be too high.", "The f shell of La is empty in the free atom, so its count is mixed in from other states, and its weight in the filled states and at the Fermi level depends much on the projection."], "values": {"filled_shells": {"La 5d": {"electrons_per_atom": 2.4, "centre_eV": -2.42, "lower_mark_eV": -6.1, "upper_mark_eV": -0.4}, "La 4f": {"electrons_per_atom": 0.2, "centre_eV": -1.76, "lower_mark_eV": -4.6, "upper_mark_eV": -0.2}, "Cu 3d": {"electrons_per_atom": 9.7, "centre_eV": -3.69, "lower_mark_eV": -4.5, "upper_mark_eV": -2.8}, "Al 3p": {"electrons_per_atom": 2.5, "centre_eV": -2.99, "lower_mark_eV": -6.9, "upper_mark_eV": -0.7}}, "states_at_the_fermi_level_per_eV_per_atom": 0.38, "mean_states_per_eV_per_atom_in_ranges_from_the_fermi_level": {"−1.5 to 0 eV": 0.44, "−0.3 to 0 eV": 0.37, "0 to 0.3 eV": 0.44, "0 to 1.5 eV": 0.37}, "shares_at_the_fermi_level_percent": {"Al 3p": 45, "Ca 3d": 19, "La 5d": 15, "Cu 3d": 3, "La 4f": 2, "the rest": 17}, "states_at_the_fermi_level_per_eV_per_atom_of_its_element": {"Ca 3d": 0.42, "La 5d": 0.68, "La 4f": 0.078, "Cu 3d": 0.072, "Al 3p": 0.29}}, "structure": {"cell": {"a": 5.576, "c": 25.867}, "sites": [["Ca", "6c", 0, 0, 0.1428], ["La", "3a", 0, 0, 0], ["Cu", "6c", 0, 0, 0.3353], ["Al", "3b", 0, 0, 0.5], ["Al", "18h", 0.1645, 0.8355, 0.2557]], "relaxed_in": "r²SCAN", "starting_structure": "a calculated one from the Open Quantum Materials Database"}, "ground_state": {"method": "r²SCAN", "program": "our DFT code", "energy_above_hull_meV_per_atom": 7, "magnetic_order": "none"}, "notes_on_the_results": {"notes": ["Within 1.5 eV of the Fermi level the density of states, per eV and atom and averaged over about 0.1 eV, is highest (0.60) at −1.35 eV. Within 1.5 eV of the Fermi level it is lowest (0.24) at +0.65 eV."]}, "run_times": {"this_property": ["Our DFT code, r²SCAN single point with density of states, 2 runs (12 atoms, 8×8×8 k-mesh, 14×14×14 k-mesh for the density of states): 28 to 33 s each on 16 vCPUs (AMD EPYC).", "Of these, the runs added for the analysis of the shells (methods run: r²SCAN) used 8.8 vCPU-minutes.", "Of these, the runs added for the analysis of the Fermi level (methods run: r²SCAN) used 7.5 vCPU-minutes.", "A calculation may also rest on runs that weren't added for it."]}}